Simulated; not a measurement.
{"what": "One Ar atom of 50 eV hits bare Mo(110), at 75° from the normal, as an ion from a plasma would", "aimed_at": "point 2 of an evenly scattered sequence, travelling at 36° from the x axis", "series": "Other records change one of the energy, the projectile, the angle, the aim and the surface.", "method": "Born–Oppenheimer dynamics on r²SCAN forces from plane-wave PAW DFT in VASP, at a cutoff of 400 eV, with the PAW files Mo_sv_GW and Ar_GW, the Γ point, Gaussian smearing of 0.2 eV and no dipole correction. Our script moved the atoms by velocity Verlet, with a varying time step. The slab was relaxed in r²SCAN, to forces of 0.03 eV/Å, and starts at rest, with no thermal or zero-point motion. The Ar arrives as a neutral atom with 50 eV far from the surface, and stands for an ion that has been neutralised on its way in. The atoms at the slab's back are on weak springs, with friction and a mass of at least 16 daltons, so that they take up the shock as a deep solid would. Atoms over 5.4 Å to the side of the first contact have a weaker friction, which takes up what would have spread sideways, unless the projectile has touched them or they're off their sites. Spin-polarised states are tried as atoms come loose, but only for H and for those with two or more unpaired electrons when free, and not always for fast ones, which can be taken out from 1 Å beyond a bond's length. If a trial's state is lower, and the atom or group that gains the moment is loose, that gets the difference back as motion, having been pulled back by too high a state. Otherwise the difference is lost. Whatever comes clear of the slab is taken out of the cell, and its energy is corrected for the rest of its way by calculating it and the slab apart. The run ends 60 fs after the last atom had 1 eV or was on its way out, or at a limit of time or steps. It goes on for up to 510 fs after the hardest collision while a halogen, or a projectile heavier than He, is driven in and most of the energy is potential, since it may then rebound. If a bond has changed, an atom other than H is over 2 Å from its place, or the slab has gained or lost an atom, it's then relaxed with its back held, which is a sudden quench.", "surface": "The slab was cut from the bulk crystal, with 5 atomic layers. The lowest 2 are held at the bulk's places. For this impact it was repeated sideways, to 2.17 times the area. The cell is Mo₁₃₀, over 182 Å², and 8.8 Å thick. Here only 26 atoms count as its back, and the rest are free.", "known_errors": "This is one trajectory, and no yield or mean. The first collision changes smoothly with the aim and the energy, but what leaves and what damage stays can change wholly with a shift of a few tenths of an Å, as a real surface's vibrations would bring. The surface is undamaged, where one under a plasma is soon disordered. The electrons stay in their ground state, so an ion's neutralisation energy and any heating of the electrons are left out. The usual cells' sizes and frictions were tested with the learned potential NEP89 and a ZBL repulsion, on 780 impacts of Ar at 25 to 75 eV on 13 surfaces, against cells of about 800 to 1,500 atoms, which for the amorphous ones were wider but no deeper. The projectile's fate was the same in 97%, and the energy that it kept differed by a mean 0.4% of the impact's. Where either cell lost an atom off its top, both lost as many in about 70%. The counts of broken bonds differed by 28% of their mean. In r²SCAN this method passed our check against measured scattering and trapping of noble gases on Pt and W, which doesn't test damage or sputtering. For Xe of 4 to 14 eV on Pt(111), the 89 of 96 trajectories that left at the measured angles lost a mean 47% of their energy, against 53% measured at 800 K (Rettner, Barker and Bethune, Phys. Rev. Lett. 67, 2183 (1991), read off a later replot). Their mean error was 11% of the loss, and 34% of its larger changes, of which 94% had the right sign. That met the mark that we had set beforehand. Of He atoms of 8, 15 and 25 eV on W(100), in a narrower cell of 64 atoms with the c(2×2) reconstruction, 0 of 32, 4 of 32, 9 of 32 weren't reflected, which a thin slab and a short run overstate, against 1%, 6%, 20% measured (van Gorkum and Kornelsen, Radiat. Eff. 52, 25 (1980)). That met the mark that we had set beforehand.", "doubts": ["Some of these results are doubtful; see the notes after them."], "depths": "Depths count down from the host's top, which is the highest atom of its own elements in the slab at rest, outside any loose molecule, and are negative above that. Bonds are judged by distance.", "first_atoms_near_the_line_of_flight_in_r²SCAN": [{"atom": "Mo", "depth_Å": 0.0, "off_the_line_by_Å": 1.83, "bonded_to": "10 Mo", "its_shortest_bond_Å": 2.64, "Bader_charge_e": -0.06}, {"atom": "Mo", "depth_Å": 0.0, "off_the_line_by_Å": 1.43, "bonded_to": "10 Mo", "its_shortest_bond_Å": 2.64, "Bader_charge_e": -0.06}, {"atom": "Mo", "depth_Å": 0.0, "off_the_line_by_Å": 1.71, "bonded_to": "10 Mo", "its_shortest_bond_Å": 2.64, "Bader_charge_e": -0.06}, {"atom": "Mo", "depth_Å": 0.0, "off_the_line_by_Å": 0.45, "bonded_to": "10 Mo", "its_shortest_bond_Å": 2.64, "Bader_charge_e": -0.06}], "outcome_in_r²SCAN": "The Ar is reflected, and keeps 48.46 eV (96.9% of its energy). Nothing else leaves within 217 fs. No bond is left broken or new.", "the_trajectory_in_r²SCAN": {"fs": 217, "steps": 197, "the_projectile's_greatest_depth_Å": -1.73, "its_closest_approaches_Å": {"Mo": 1.98}, "what_came_clear": [{"what": "Ar", "through": "the top", "clear_after_fs": 156, "kinetic_energy_far_away_eV": 48.46, "degrees_from_the_normal": 74, "turned_by_degrees": 31, "cost_of_the_rest_of_its_way_when_taken_out_eV": 0.02}], "greatest_kinetic_energy_of_one_of_the_slab's_atoms_eV": {"Mo": {"in_the_trajectory": 0.58, "from_a_head-on_collision_of_two_free_atoms": 41.51}}, "where_the_energy_is_at_the_end_eV": {"the_motion_of_all_that_left": 48.46, "the_motion_of_all_that_stayed": 0.64, "potential_energy": 0.32, "taken_up_by_friction": 0.38, "lost_by_the_total's_error": 0.2}, "some_steps": {"columns": ["fs", "the projectile's depth, Å", "its kinetic energy, eV", "its nearest atom, Å", "the slab's kinetic energy, eV", "the potential energy, eV"], "rows": [[0.8, -4.18, 49.9, "Mo 4.27", 0.0, -0.03], [5.0, -4.01, 49.89, "Mo 4.12", 0.0, -0.03], [9.2, -3.85, 49.87, "Mo 4.06", 0.0, -0.03], [13.4, -3.68, 49.84, "Mo 3.97", 0.0, -0.02], [17.6, -3.52, 49.83, "Mo 3.62", 0.0, -0.01], [21.8, -3.35, 49.82, "Mo 3.37", 0.0, -0.01], [26.0, -3.19, 49.79, "Mo 3.22", 0.0, 0.01], [30.2, -3.02, 49.69, "Mo 3.21", 0.0, 0.1], [63.9, -1.88, 47.41, "Mo 2.12", 0.09, 2.34], [76.9, -1.74, 45.68, "Mo 1.98", 0.48, 3.68], [89.9, -1.92, 47.08, "Mo 2.32", 0.84, 1.92], [119.9, -2.97, 48.49, "Mo 2.99", 0.45, 0.9], [153.8, -4.37, 48.48, "Mo 4.59", 0.38, 0.78], [199.0, null, null, null, 0.67, 0.38]]}}, "the_hardest_collision": {"about": "The step with the greatest force on the projectile, before anything had left. Its potential energy counts from the slab at rest and the projectile far away, and is a single point in each method on r²SCAN's structures. ", "fs": 76.9, "depth_Å": -1.74, "nearest_atom": "Mo", "distance_Å": 1.98, "r²SCAN_force_eV_per_Å": 12.3, "the_projectile's_kinetic_energy_eV": 45.68, "potential_energy_eV": {"r²SCAN": 3.68, "r²SCAN+rVV10": 3.47, "PBEsol": 3.17, "RPBE": 4.32}, "the_methods'_spread": "1.15 eV, which is 2% of the impact's energy"}, "starting_structure": {"about": "36 atoms at and beneath the first contact, relaxed in r²SCAN. All places are in Cartesian Å, with x and y from the aim, and z from the host's top. The line of flight crosses x = y = 0 at z = 2.00.", "cell": [[8.532, -10.725, 0.0], [13.745, 4.022, 0.0], [0.0, 0.0, 22.8]], "atoms": ["Mo -1.17 -1.28 0.00", "Mo -4.01 -2.62 0.00", "Mo -3.54 0.06 0.00", "Mo -1.64 -3.96 0.00", "Mo -0.69 1.40 0.00", "Mo 1.20 -2.62 0.00", "Mo -6.38 -1.28 0.00", "Mo -4.49 -5.30 0.00", "Mo 1.67 0.06 0.00", "Mo -3.06 2.74 0.00", "Mo -5.91 1.40 0.00", "Mo 0.73 -5.30 0.00", "Mo -2.12 -6.64 0.00", "Mo -6.86 -3.96 0.00", "Mo -2.59 -1.95 -2.12", "Mo -2.12 0.73 -2.12", "Mo -0.22 -3.29 -2.12", "Mo -4.96 -0.61 -2.12", "Mo 0.25 -0.61 -2.12", "Mo -3.07 -4.63 -2.12", "Mo -5.43 -3.29 -2.12", "Mo -4.49 2.07 -2.12", "Mo -0.70 -5.97 -2.12", "Mo 0.73 2.07 -2.12", "Mo 2.62 -1.95 -2.12", "Mo -1.64 3.41 -2.12", "Mo 2.15 -4.63 -2.12", "Mo -7.81 -1.95 -2.12", "Mo -5.91 -5.97 -2.12", "Mo -7.33 0.73 -2.12", "Mo -1.17 -1.28 -4.37", "Mo -4.01 -2.62 -4.37", "Mo -3.54 0.06 -4.37", "Mo -1.64 -3.96 -4.37", "Mo -0.70 1.40 -4.37", "Mo 1.20 -2.62 -4.37"]}, "notes_on_the_results": {"doubts": ["The total energy's final error, of 0.20 eV (under 1% of the impact's energy), is over a tenth of the little that the projectile lost."]}, "run_times": ["r²SCAN relaxation in VASP, 2 runs (130 atoms): 4,029 to 4,378 s each on 32 vCPUs (AMD EPYC).", "single points of a free atom or molecule in VASP, in several spin states (r²SCAN) (1 atoms): 32 s on 16 vCPUs (AMD EPYC).", "a leg of a r²SCAN trajectory in VASP, 4 runs (131 atoms): 11,827 to 12,526 s each on 32 vCPUs (AMD EPYC).", "single points in VASP (r²SCAN, r²SCAN+rVV10, PBEsol, RPBE), 2 runs (130 to 131 atoms): 2,265 to 2,795 s each on 32 vCPUs (AMD EPYC).", "single points of a free atom or molecule in VASP, in several spin states (r²SCAN, r²SCAN+rVV10, PBEsol, RPBE) (1 atoms): 54 s on 16 vCPUs (AMD EPYC).", "r²SCAN single point in VASP, with Bader's charges by critic2 (130 atoms): 1,314 s on 32 vCPUs (AMD EPYC)."]}